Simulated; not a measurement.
{"formula": "Ti2BiN", "space_group": "P6_3/mmc", "property": "electric field gradients and quadrupole couplings", "method": {"name": "r²SCAN", "program": "dft", "known_error": "In our tests on 74 crystals, 83 quadrupole couplings of various elements lay typically 10% from the measured ones, and within 25% four times in five, though small ones can be far off."}, "notes": ["The gradients are for atoms at rest. Vzz is the tensor's principal value of largest size. A coupling is the size of eQVzz/h, for the isotope's tabulated quadrupole moment Q (Stone, IAEA, INDC(NDS)-0833, 2021, and for Bi arXiv:2503.19488). The gradients are calculated with harder PAW data than usual, which can change the gradients at elements other than Bi by about a tenth.", "Spin–orbit coupling is left out, which can move the gradients at and beside Bi. In our tests it moved some heavy elements' by next to nothing, and Bi's in Bi₂Se₃ by over half."], "caution": "Some of these results are doubtful; see the notes after them.", "values": {"sites": {"Ti": {"Vzz_1e21_V_per_m2": 2.09, "asymmetry": 0.0, "isotope": "49Ti", "quadrupole_coupling_size_MHz": 12.5, "highest_NQR_line_MHz": 2.68}, "Bi": {"Vzz_1e21_V_per_m2": -55.8, "asymmetry": 0.0, "Vzz_axis": "along c", "isotope": "209Bi", "quadrupole_coupling_size_MHz": 569, "highest_NQR_line_MHz": 94.8}, "N": {"Vzz_1e21_V_per_m2": -0.48, "asymmetry": 0.0, "isotope": "14N", "quadrupole_coupling_size_MHz": 0.237, "highest_NQR_line_MHz": 0.178}}}, "structure": {"cell": {"a": 3.3, "c": 13.049}, "sites": [["Ti", "4f", "1/3", "2/3", 0.5734], ["Bi", "2c", "1/3", "2/3", 0.25], ["N", "2a", 0, 0, 0]], "relaxed_in": "r²SCAN", "starting_structure": "a calculated one from the Open Quantum Materials Database"}, "ground_state": {"method": "r²SCAN", "program": "dft", "energy_above_hull_meV_per_atom": 137, "magnetic_order": "none"}, "notes_on_the_results": {"notes": ["By Löwdin's projections, Bi's p orbital along the axis of Vzz holds 1.39 electrons, and the two across it 1.10 each on average. These counts move charge from anions to cations, so they compare only between sites with like neighbours, and to about 0.03 electron. In our tests such counts followed large changes of a gradient, but not always those of about 10%.", "At Ti and N, a coarser mesh of k-points may change the gradient by up to a quarter, or by 0.04 × 10²¹ V/m² where it is small."]}, "run_times": {"this_property": ["r²SCAN single point with electric field gradients (8 atoms, 4,375 k-points, 800 eV cutoff): 12 s on 16 vCPUs (AMD EPYC).", "r²SCAN single point with electric field gradients (8 atoms, 1,805 k-points, 800 eV cutoff): 40 s on 4 vCPUs (Intel Xeon).", "r²SCAN single point (8 atoms, 900 k-points): 10 s on 4 vCPUs (AMD EPYC).", "Together these used 6.5 vCPU-minutes."]}}